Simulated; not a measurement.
{"formula": "Sr2ScZrAs4", "space_group": "P2/m", "property": "electric field gradients and quadrupole couplings", "method": {"name": "r²SCAN+rVV10", "program": "dft", "known_error": "In our tests on 74 crystals, 83 quadrupole couplings of various elements lay typically 10% from the measured ones, and within 25% four times in five, though small ones can be far off."}, "notes": ["The gradients are for atoms at rest. Vzz is the tensor's principal value of largest size. A coupling is the size of eQVzz/h, for the isotope's tabulated quadrupole moment Q (Stone, IAEA, INDC(NDS)-0833, 2021). A site's number counts its element's sites in the structure's order."], "caution": "Some of these results are doubtful; see the notes after them.", "values": {"sites": {"Sr1": {"Vzz_1e21_V_per_m2": -1.47, "asymmetry": 0.1, "isotope": "87Sr", "quadrupole_coupling_size_MHz": 10.9, "highest_NQR_line_MHz": 1.81}, "Sr2": {"Vzz_1e21_V_per_m2": -1.48, "asymmetry": 0.09, "isotope": "87Sr", "quadrupole_coupling_size_MHz": 10.9, "highest_NQR_line_MHz": 1.82}, "Sc": {"Vzz_1e21_V_per_m2": 0.43, "asymmetry": 0.74, "isotope": "45Sc", "quadrupole_coupling_size_MHz": 2.3, "highest_NQR_line_MHz": 0.465}, "Zr": {"Vzz_1e21_V_per_m2": 1.23, "asymmetry": 0.76, "isotope": "91Zr", "quadrupole_coupling_size_MHz": 5.23, "highest_NQR_line_MHz": 1.44}, "As1": {"Vzz_1e21_V_per_m2": -0.98, "asymmetry": 0.13, "Vzz_axis": "at 53° to its shortest bond (to Zr)", "isotope": "75As", "quadrupole_coupling_size_MHz": 7.37, "highest_NQR_line_MHz": 3.7}, "As2": {"Vzz_1e21_V_per_m2": -1.57, "asymmetry": 0.55, "Vzz_axis": "at 57° to its shortest bond (to Zr)", "isotope": "75As", "quadrupole_coupling_size_MHz": 11.8, "highest_NQR_line_MHz": 6.2}}}, "structure": {"cell": {"a": 7.023, "b": 4.04, "c": 7.401, "beta": 108.3}, "sites": [["Sr", "1a", 0, 0, 0], ["Sr", "1e", 0.5, 0.5, 0], ["Sc", "1f", 0, 0.5, 0.5], ["Zr", "1g", 0.5, 0, 0.5], ["As", "2m", 0.2388, 0, 0.7104], ["As", "2n", 0.2645, 0.5, 0.2884]], "relaxed_in": "r²SCAN+rVV10", "starting_structure": "a calculated one from the Alexandria database"}, "ground_state": {"method": "r²SCAN+rVV10", "program": "dft", "energy_above_hull_meV_per_atom": 60, "magnetic_order": "none"}, "notes_on_the_results": {"notes": ["At As1, a coarser mesh of k-points changes the gradient by 8%.", "By Löwdin's projections, As1's p orbital along the axis of Vzz holds 1.33 electrons, and the two across it 1.32 each on average; As2's p orbital along the axis of Vzz holds 1.33 electrons, and the two across it 1.31 each on average. These counts move charge from anions to cations, so they compare only between sites with like neighbours, and to about 0.03 electron. In our tests an imbalance of under 0.2 electron followed the gradient poorly.", "At Sr1, Sr2, Sc and Zr, a coarser mesh of k-points may change the gradient by up to a quarter, or by 0.04 × 10²¹ V/m² where it is small."]}, "run_times": {"this_property": ["r²SCAN+rVV10 single point with electric field gradients, 2 runs (8 atoms): 21 s (972 k-points) and 38 s (1,936 k-points) on 16 vCPUs (Intel Xeon).", "r²SCAN+rVV10 single point (8 atoms, 420 k-points): 23 s on 16 vCPUs (AMD EPYC).", "Together these used 22 vCPU-minutes."]}}